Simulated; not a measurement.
{"material": "amorphous Si₆₇La₂₀Al₁₃ oxide", "nominal_atomic_percent": {"Al": 4.59, "La": 7.05, "O": 64.73, "Si": 23.63}, "how_its_cells_were_made": "The learned potential PET-MAD-S 1.6 cooled 6 melts of about 102 atoms (starting temperature 3900 to 4100 K) at 86 to 91 K/ps, with its pressure corrected to DFT's, to 45% of their starting temperature, and then to 300 K in a few ps. VASP, in r²SCAN+rVV10 without spin, then relaxed each glass's atoms and volume at 0 K. Springs kept the hot anions from pairing. So fast a quench leaves more disorder than a real glass has, and the composition may really crystallise or unmix.", "cell": "Number 3 of 6. One cell's values scatter about the glass's.", "atoms_in_the_cell": {"Al": 4, "La": 8, "O": 66, "Si": 24}, "structure": {"method": "A learned potential's quench, last relaxed in r²SCAN+rVV10 by our DFT code.", "cubic_cell_side_angstrom": 11.292, "positions_angstrom": {"Al": [[8.79, 8.51, 4.65], [10.97, 9.56, 9.55], [6.89, 8.26, 7.13], [6.96, 0.45, 0.71]], "La": [[10.69, 0.97, 0.01], [6.68, 11.18, 8.85], [2.51, 10.63, 8.06], [0.28, 6.69, 7.94], [11.06, 0.12, 3.86], [8.54, 5.29, 3.32], [4.91, 3.29, 3.96], [6.79, 3.41, 11.0]], "O": [[9.42, 3.45, 4.98], [2.11, 5.91, 9.02], [0.42, 3.7, 6.36], [3.8, 10.41, 5.64], [8.62, 4.56, 1.13], [0.36, 8.02, 10.05], [8.17, 1.48, 0.02], [10.81, 3.23, 0.22], [1.7, 6.76, 0.66], [8.53, 8.37, 6.49], [10.88, 8.25, 1.22], [6.0, 0.35, 4.79], [3.45, 0.11, 0.96], [6.16, 9.79, 6.72], [5.55, 3.74, 6.68], [5.7, 5.34, 4.21], [2.98, 0.63, 3.61], [6.76, 8.31, 8.86], [5.0, 0.67, 7.31], [0.64, 6.9, 5.77], [2.72, 4.92, 2.28], [5.01, 7.89, 4.36], [7.2, 3.16, 3.84], [0.7, 10.96, 9.65], [8.69, 10.74, 7.77], [9.88, 10.67, 1.86], [10.61, 5.91, 11.26], [6.89, 5.69, 9.51], [5.04, 3.95, 1.35], [3.44, 9.51, 3.13], [8.33, 8.5, 1.37], [5.78, 8.93, 2.06], [9.7, 9.85, 10.74], [0.32, 2.37, 4.05], [7.96, 4.42, 7.5], [6.36, 7.47, 0.02], [10.77, 9.15, 7.85], [3.12, 2.49, 2.02], [11.04, 5.06, 4.07], [3.04, 3.44, 6.44], [6.76, 2.44, 8.81], [9.96, 9.89, 5.38], [3.1, 1.63, 10.1], [1.03, 0.72, 1.76], [9.31, 6.51, 8.47], [6.76, 0.48, 2.4], [4.28, 10.66, 9.74], [7.76, 9.74, 3.94], [7.55, 7.14, 4.23], [10.03, 7.38, 3.92], [8.99, 4.28, 9.91], [1.38, 10.1, 4.72], [5.55, 1.22, 11.14], [6.85, 10.15, 11.28], [3.92, 5.84, 7.22], [2.74, 3.98, 11.09], [1.57, 1.21, 6.84], [8.56, 0.94, 4.26], [3.82, 7.19, 2.08], [7.56, 2.15, 6.32], [1.58, 3.16, 8.65], [1.37, 6.97, 3.25], [6.22, 6.86, 6.44], [2.74, 8.24, 7.96], [4.55, 6.94, 9.51], [4.15, 3.74, 8.88]], "Si": [[2.83, 3.19, 9.68], [6.93, 3.17, 7.4], [11.08, 3.6, 4.86], [9.69, 9.33, 1.0], [9.53, 9.67, 6.92], [4.09, 0.53, 10.82], [8.18, 2.4, 4.86], [6.82, 8.77, 0.85], [5.27, 10.97, 6.09], [1.62, 2.77, 7.04], [9.85, 4.48, 0.04], [3.31, 6.81, 8.45], [2.38, 6.5, 2.09], [0.25, 7.22, 0.15], [2.86, 10.43, 4.31], [6.11, 7.14, 9.76], [4.54, 8.37, 2.9], [0.17, 6.69, 4.3], [3.43, 3.88, 1.24], [4.14, 4.26, 7.34], [6.06, 6.77, 4.86], [8.36, 5.32, 8.79], [2.58, 0.95, 2.05], [7.27, 11.23, 3.81]]}}, "density": {"method": "The volume that VASP's r²SCAN+rVV10 gave after the learned potential's quench.", "known_error": "It was 4% from the measured density (root mean square) in 45 oxide glasses and dense films.", "g_per_cm3": 3.4}, "thermal_conductivity": {"method": "Calculated by the harmonic theory of Allen and Feldman, in r²SCAN+rVV10 without spin, by our plane-wave PAW DFT code. That relaxed the cell's atoms again at its volume, to 0.003 eV/Å, and found its force constants by perturbation theory, at 500 eV and Γ. They were interpolated to 4×4×4 wavevectors, with the long-ranged forces of the Born charges. A mode's diffusivity sums its couplings to the others by the heat flux, and we gave that sum's delta function a Gaussian's standard deviation of 1.3 meV, which is four spacings of the lower half of the modes. The modes have Bose–Einstein statistics, and the structure is frozen at every temperature. Anharmonicity, the long free paths of sound waves, any electrons' heat and a film's interfaces are left out.", "known_error": "It usually reads low, and it failed its check on films. For about 55 bulk oxide glasses at room temperature, it gave a median 0.8 of the measured value, and 0.65 to 1.1 for eight in ten. About a quarter of those were measured as diffusivities, which we multiplied by our own heat capacities. For 19 oxide and nitride films the median was 0.8 too, but that range was 0.5 to 1.6, and it predicted the changes between one laboratory's films no better than assuming none. In–Zn and In–Ga–Zn oxides read 0.45 to 0.75, and no oxide of Hf or Zr could be checked. Other temperatures are nearly unchecked, and the cold values can be much lower still, as Si₃N₄'s was at 100 K.", "at_300_k_w_per_m_k": 0.725, "along_x_y_and_z_at_300_k_w_per_m_k": [0.739, 0.719, 0.715], "by_temperature_w_per_m_k": {"100 K": 0.38, "150 K": 0.513, "200 K": 0.606, "250 K": 0.674, "300 K": 0.725, "400 K": 0.794, "500 K": 0.838, "600 K": 0.866}}, "dielectric_response": {"method": "Perturbation theory in r²SCAN+rVV10 by our DFT code, on a shifted 2×2×2 mesh, with the ions' part from the harmonic modes at Γ. One soft mode can dominate that part in a cell.", "known_error": "These weren't themselves checked against measurements. In 356 oxide cells both constants were a median 2% above those of a method in VASP, whose static constant erred by about 25% against measured oxides. That one was 1.6 to 1.8 times too high for five of nine films with much La or Zr, and only 0.4 to 0.6 of the four highest measured constants, those of Nb₂O₅, SrTa₂O₆, LaLuO₃ and a bismuth borate.", "electronic_dielectric_constant": 2.7, "static_dielectric_constant": 8.19, "mean_born_charges_e": {"Al": 2.66, "La": 3.89, "O": -1.81, "Si": 3.25}}, "run_times": ["r²SCAN+rVV10 relaxation, perturbation theory with a field and Allen–Feldman sums in our DFT code (102 atoms): 500 s on 16 vCPUs (AMD EPYC)."]}